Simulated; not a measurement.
{"series": "Permittivity and gap: perovskite SrTiO₃ with n times 1 Ba for Sr, with its cations in a quasi-random order, as a (001) film at +3% biaxial strain", "what_changes": "the share", "about": "These values are gathered from the members' own records, and the series may have further members that aren't given here. A pair of members is compared in the methods that have both. The methods disagree on it if two put it in opposite orders, each by more than any stated margin, and it's otherwise too close to tell if one is within that margin. Signs are counted likewise. A percentage is null where the mean size is within the margin. Agreement between methods doesn't show that they're right.", "quantities": [{"quantity": "1000 over the static permittivity normal to the film", "methods_and_checks": [{"for": ["n = 0"], "about": "DFT in VASP at 0 K, in small ordered cells, from structures that the learned potential PET-MAD proposed. Each functional has its own relaxations. A ferroelectric cell's permittivity is that of one frozen domain. So a dopant or strain that makes it more polar can lower it here, and yet raise it at room temperature, by bringing the Curie point nearer. No such permittivity has a check against measurements. Of the checks against measurements that bear on such cells, r²SCAN+rVV10 passed 2 and missed 3, as the members' records say. Undoped SrTiO₃ is slightly ferroelectric here in r²SCAN+rVV10 and PBEsol, but not in the LDA, so a change that undoes this can raise its permittivity. The real crystal isn't polar even when cold, because of its ions' quantum motion, which is left out here."}, {"for": ["n = 1 in 4 formula units, Sr₃BaTi₄O₁₂", "n = 4 in 8 formula units, Sr₄Ba₄Ti₈O₂₄"], "about": "DFT in VASP at 0 K, in small ordered cells, from structures that the learned potential PET-MAD proposed. Each functional has its own relaxations. A ferroelectric cell's permittivity is that of one frozen domain. So a dopant or strain that makes it more polar can lower it here, and yet raise it at room temperature, by bringing the Curie point nearer. No such permittivity has a check against measurements. Of the checks against measurements that bear on such cells, r²SCAN+rVV10 passed 2 and missed 4, as the members' records say. It missed the check of changes with doping and alloying. A doped cell is one arrangement in one shape of cell, either of which can decide the sign of a change. Undoped SrTiO₃ is slightly ferroelectric here in r²SCAN+rVV10 and PBEsol, but not in the LDA, so a change that undoes this can raise its permittivity. The real crystal isn't polar even when cold, because of its ions' quantum motion, which is left out here."}], "members": [{"member": "n = 0", "note": "By formal charges, its ions' shifts give a polarisation in µC/cm² of 29.9 in r²SCAN+rVV10, 31.9 in PBEsol and 29.2 in the LDA. Its own record lists a doubt.", "r²SCAN+rVV10": 15.6, "PBEsol": 14.4, "LDA": 16.2}, {"member": "n = 1 in 4 formula units, Sr₃BaTi₄O₁₂", "note": "By formal charges, its ions' shifts give a polarisation in µC/cm² of 30.9 in r²SCAN+rVV10, 32.6 in PBEsol and 30.1 in the LDA. Its own record lists a doubt.", "r²SCAN+rVV10": 15.2, "PBEsol": 14.7, "LDA": 16.4}, {"member": "n = 4 in 8 formula units, Sr₄Ba₄Ti₈O₂₄", "note": "As the cell repeats, its added Ba atoms form an endless network of sites under 4 Å apart. By formal charges, its ions' shifts give a polarisation in µC/cm² of 31.6 in r²SCAN+rVV10, 32.7 in PBEsol and 30.2 in the LDA. Its own record lists a doubt.", "r²SCAN+rVV10": 14.9, "PBEsol": 14.4, "LDA": 16.0}], "agreement": {"margin": 0.4, "all methods": {"on_each_member's_sign": {"agree": 3, "disagree": 0}, "on_each_pair's_order": {"agree": 0, "disagree": 0, "too_close_to_tell": 3}}, "PBEsol against r²SCAN+rVV10": {"on_each_member's_sign": {"agree": 3, "disagree": 0}, "on_each_pair's_order": {"agree": 0, "disagree": 0, "too_close_to_tell": 3}, "mean_difference": -0.733, "mean_absolute_difference_as_percent_of_the_mean_size": 4.8, "mean_absolute_difference_in_changes_between_members_as_percent_of_their_mean_size": 100.0}, "LDA against r²SCAN+rVV10": {"on_each_member's_sign": {"agree": 3, "disagree": 0}, "on_each_pair's_order": {"agree": 0, "disagree": 0, "too_close_to_tell": 3}, "mean_difference": 0.967, "mean_absolute_difference_as_percent_of_the_mean_size": 6.3, "mean_absolute_difference_in_changes_between_members_as_percent_of_their_mean_size": 85.7}}}, {"quantity": "1000 over the mean static permittivity", "methods_and_checks": [{"for": ["n = 0"], "about": "DFT in VASP at 0 K, in small ordered cells, from structures that the learned potential PET-MAD proposed. Each functional has its own relaxations. A ferroelectric cell's permittivity is that of one frozen domain. So a dopant or strain that makes it more polar can lower it here, and yet raise it at room temperature, by bringing the Curie point nearer. No such permittivity has a check against measurements. Of the checks against measurements that bear on such cells, r²SCAN+rVV10 passed 2 and missed 3, as the members' records say. Undoped SrTiO₃ is slightly ferroelectric here in r²SCAN+rVV10 and PBEsol, but not in the LDA, so a change that undoes this can raise its permittivity. The real crystal isn't polar even when cold, because of its ions' quantum motion, which is left out here."}, {"for": ["n = 1 in 4 formula units, Sr₃BaTi₄O₁₂", "n = 4 in 8 formula units, Sr₄Ba₄Ti₈O₂₄"], "about": "DFT in VASP at 0 K, in small ordered cells, from structures that the learned potential PET-MAD proposed. Each functional has its own relaxations. A ferroelectric cell's permittivity is that of one frozen domain. So a dopant or strain that makes it more polar can lower it here, and yet raise it at room temperature, by bringing the Curie point nearer. No such permittivity has a check against measurements. Of the checks against measurements that bear on such cells, r²SCAN+rVV10 passed 2 and missed 4, as the members' records say. It missed the check of changes with doping and alloying. A doped cell is one arrangement in one shape of cell, either of which can decide the sign of a change. Undoped SrTiO₃ is slightly ferroelectric here in r²SCAN+rVV10 and PBEsol, but not in the LDA, so a change that undoes this can raise its permittivity. The real crystal isn't polar even when cold, because of its ions' quantum motion, which is left out here."}], "members": [{"member": "n = 0", "note": "By formal charges, its ions' shifts give a polarisation in µC/cm² of 29.9 in r²SCAN+rVV10, 31.9 in PBEsol and 29.2 in the LDA. Its own record lists a doubt.", "r²SCAN+rVV10": 19.3, "PBEsol": 18.4, "LDA": 18.1}, {"member": "n = 1 in 4 formula units, Sr₃BaTi₄O₁₂", "note": "By formal charges, its ions' shifts give a polarisation in µC/cm² of 30.9 in r²SCAN+rVV10, 32.6 in PBEsol and 30.1 in the LDA. Its own record lists a doubt.", "r²SCAN+rVV10": 20.1, "PBEsol": 19.5, "LDA": 19.3}, {"member": "n = 4 in 8 formula units, Sr₄Ba₄Ti₈O₂₄", "note": "As the cell repeats, its added Ba atoms form an endless network of sites under 4 Å apart. By formal charges, its ions' shifts give a polarisation in µC/cm² of 31.6 in r²SCAN+rVV10, 32.7 in PBEsol and 30.2 in the LDA. Its own record lists a doubt.", "r²SCAN+rVV10": 22.3, "PBEsol": 20.8, "LDA": 20.5}], "agreement": {"margin": 0.4, "all methods": {"on_each_member's_sign": {"agree": 3, "disagree": 0}, "on_each_pair's_order": {"agree": 3, "disagree": 0}}, "PBEsol against r²SCAN+rVV10": {"on_each_member's_sign": {"agree": 3, "disagree": 0}, "on_each_pair's_order": {"agree": 3, "disagree": 0}, "mean_difference": -1.0, "mean_absolute_difference_as_percent_of_the_mean_size": 4.9, "mean_absolute_difference_in_changes_between_members_as_percent_of_their_mean_size": 30.0}, "LDA against r²SCAN+rVV10": {"on_each_member's_sign": {"agree": 3, "disagree": 0}, "on_each_pair's_order": {"agree": 3, "disagree": 0}, "mean_difference": -1.27, "mean_absolute_difference_as_percent_of_the_mean_size": 6.2, "mean_absolute_difference_in_changes_between_members_as_percent_of_their_mean_size": 33.3}}}, {"quantity": "the permittivity between fields of ±1 MV/cm normal to the film", "methods_and_checks": [{"for": ["n = 0"], "about": "DFT in VASP at 0 K, in small ordered cells, from structures that the learned potential PET-MAD proposed. Each functional has its own relaxations. Of the checks against measurements that bear on such cells, r²SCAN+rVV10 passed none and missed 1, as the members' records say."}, {"for": ["n = 1 in 4 formula units, Sr₃BaTi₄O₁₂", "n = 4 in 8 formula units, Sr₄Ba₄Ti₈O₂₄"], "about": "DFT in VASP at 0 K, in small ordered cells, from structures that the learned potential PET-MAD proposed. Each functional has its own relaxations. Of the checks against measurements that bear on such cells, r²SCAN+rVV10 passed none and missed 1, as the members' records say. A doped cell is one arrangement in one shape of cell, either of which can decide the sign of a change."}], "members": [{"member": "n = 0", "note": "Its own record lists a doubt.", "r²SCAN+rVV10": 63.0, "PBEsol": 68.0, "LDA": 61.4}, {"member": "n = 1 in 4 formula units, Sr₃BaTi₄O₁₂", "note": "Its own record lists a doubt.", "r²SCAN+rVV10": 64.2, "PBEsol": 66.8, "LDA": 60.3}, {"member": "n = 4 in 8 formula units, Sr₄Ba₄Ti₈O₂₄", "note": "As the cell repeats, its added Ba atoms form an endless network of sites under 4 Å apart. Its own record lists a doubt.", "r²SCAN+rVV10": 65.7, "PBEsol": 68.0, "LDA": 61.6}], "agreement": {"margin": 1.8, "all methods": {"on_each_member's_sign": {"agree": 3, "disagree": 0}, "on_each_pair's_order": {"agree": 0, "disagree": 0, "too_close_to_tell": 3}}, "PBEsol against r²SCAN+rVV10": {"on_each_member's_sign": {"agree": 3, "disagree": 0}, "on_each_pair's_order": {"agree": 0, "disagree": 0, "too_close_to_tell": 3}, "mean_difference": 3.3, "mean_absolute_difference_as_percent_of_the_mean_size": 5.1, "mean_absolute_difference_in_changes_between_members_as_percent_of_their_mean_size": 100.0}, "LDA against r²SCAN+rVV10": {"on_each_member's_sign": {"agree": 3, "disagree": 0}, "on_each_pair's_order": {"agree": 0, "disagree": 0, "too_close_to_tell": 3}, "mean_difference": -3.2, "mean_absolute_difference_as_percent_of_the_mean_size": 5.0, "mean_absolute_difference_in_changes_between_members_as_percent_of_their_mean_size": 92.6}}}, {"quantity": "the gap, in eV", "methods_and_checks": [{"for": ["n = 0"], "about": "DFT in VASP at 0 K, in small ordered cells, from structures that the learned potential PET-MAD proposed. Each functional has its own relaxations, but for the hybrids and any G₀W₀, which are on the r²SCAN+rVV10 structures. Of the checks against measurements that bear on such cells, HSE06 passed 1 and missed none, as the members' records say."}, {"for": ["n = 1 in 4 formula units, Sr₃BaTi₄O₁₂", "n = 4 in 8 formula units, Sr₄Ba₄Ti₈O₂₄"], "about": "DFT in VASP at 0 K, in small ordered cells, from structures that the learned potential PET-MAD proposed. Each functional has its own relaxations, but for the hybrids and any G₀W₀, which are on the r²SCAN+rVV10 structures. Of the checks against measurements that bear on such cells, HSE06 passed 1 and missed none, as the members' records say. A doped cell is one arrangement in one shape of cell, either of which can decide the sign of a change."}], "members": [{"member": "n = 0", "note": "Its own record lists a doubt.", "r²SCAN+rVV10": 2.79, "PBEsol": 2.44, "LDA": 2.35, "HSE06": 3.93, "dielectric-dependent hybrid": 4.02}, {"member": "n = 1 in 4 formula units, Sr₃BaTi₄O₁₂", "note": "Its own record lists a doubt.", "r²SCAN+rVV10": 2.67, "PBEsol": 2.34, "LDA": 2.26, "HSE06": 3.8, "dielectric-dependent hybrid": 3.89}, {"member": "n = 4 in 8 formula units, Sr₄Ba₄Ti₈O₂₄", "note": "As the cell repeats, its added Ba atoms form an endless network of sites under 4 Å apart. Its own record lists a doubt.", "r²SCAN+rVV10": 2.73, "PBEsol": 2.33, "LDA": 2.23, "HSE06": 3.86, "dielectric-dependent hybrid": 3.96}], "agreement": {"margin": 0.02, "all methods": {"on_each_member's_sign": {"agree": 3, "disagree": 0}, "on_each_pair's_order": {"agree": 2, "disagree": 1}}, "PBEsol against r²SCAN+rVV10": {"on_each_member's_sign": {"agree": 3, "disagree": 0}, "on_each_pair's_order": {"agree": 2, "disagree": 0, "too_close_to_tell": 1}, "mean_difference": -0.36, "mean_absolute_difference_as_percent_of_the_mean_size": 13.2, "mean_absolute_difference_in_changes_between_members_as_percent_of_their_mean_size": 58.3}, "LDA against r²SCAN+rVV10": {"on_each_member's_sign": {"agree": 3, "disagree": 0}, "on_each_pair's_order": {"agree": 2, "disagree": 1}, "mean_difference": -0.45, "mean_absolute_difference_as_percent_of_the_mean_size": 16.5, "mean_absolute_difference_in_changes_between_members_as_percent_of_their_mean_size": 75.0}, "HSE06 against r²SCAN+rVV10": {"on_each_member's_sign": {"agree": 3, "disagree": 0}, "on_each_pair's_order": {"agree": 3, "disagree": 0}, "mean_difference": 1.13, "mean_absolute_difference_as_percent_of_the_mean_size": 41.5, "mean_absolute_difference_in_changes_between_members_as_percent_of_their_mean_size": 8.3}, "dielectric-dependent hybrid against r²SCAN+rVV10": {"on_each_member's_sign": {"agree": 3, "disagree": 0}, "on_each_pair's_order": {"agree": 3, "disagree": 0}, "mean_difference": 1.23, "mean_absolute_difference_as_percent_of_the_mean_size": 44.9, "mean_absolute_difference_in_changes_between_members_as_percent_of_their_mean_size": 8.3}}}]}